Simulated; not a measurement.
{"formula": "ErMn2Si2", "space_group": "I4/mmm", "property": "surface energy and work function", "of": {"face": "(1 0 1)", "termination": "half a plane of Er, with Mn at 0.90 Å beneath it as cut"}, "method": {"name": "r²SCAN on a slab", "program": "our DFT code", "known_error": "In our r²SCAN tests on four faces of Fe and Ni, work functions were 0.25 to 1.0 eV too low, and Fe's mean surface energy matched measurement; other magnets' are untested."}, "notes": ["The slab was started in the crystal's magnetic order, and no other was tried at the face.", "The surface stress is rough: in our test on one face of a metal, it went from 0.8 to 1.9 N/m with the mesh and the thickness.", "The moments are sizes, for each element's outermost atoms, however deep those lie. Each is within a sphere whose radius is about 0.4 of its atom's shortest bond, so a change in that bond at the face changes the value by that alone.", "The cut leaves half of one plane on each side, and a face that ends in a whole plane can have very different values.", "The cut breaks 18.7 Er–Mn (3.24 Å), 18.7 Er–Si (2.99 Å), 9.3 Mn–Mn (2.73 Å) and 9.3 Mn–Si (2.38 Å) bonds per nm², for the two new faces together.", "The slab is bare and stoichiometric. A learned potential (PET-OMat) chose its cut and starting positions, from which r²SCAN relaxed it. A reconstruction may have been missed, and no other thickness was tried.", "The remaining notes are on the crystal's structure and ground state.", "Er is calculated as trivalent, with its 4f electrons held in the core, so their moment and levels are left out. Its PAW file is pslibrary's, regenerated with an added f projector that was set by agreement with VASP.", "r²SCAN can give a metal moments that are too large, or that the real one lacks, and can choose the wrong order."], "values": {"surface_energy_J_per_m2": 2.0, "work_function_eV": 3.39, "tensile_surface_stress_averaged_over_directions_N_per_m": -0.6, "outer_atoms_move_out_from_slab_middle_A": {"Er": -0.22}, "moment_within_spheres_of_topmost_atoms_μB": {"Mn": {"least": 3.13, "greatest": 3.5}}, "their_moment_within_spheres_in_the_crystal_μB": {"Mn": 2.35}}, "structure": {"cell": {"a": 3.855, "c": 10.426}, "sites": [["Er", "2a", 0, 0, 0], ["Mn", "4d", 0, 0.5, 0.25], ["Si", "4e", 0, 0, 0.3832]], "relaxed_in": "r²SCAN", "starting_structure": "a calculated one from the Materials Project", "slab": {"atoms": 30, "thickness_A": 10.8, "surface_cell": {"a": 3.85, "b": 11.12, "gamma": 90.0}}}, "ground_state": {"method": "r²SCAN", "program": "our DFT code", "energy_above_hull_meV_per_atom": 0, "magnetic_order_without_4f_moments": "antiferromagnetic"}, "notes_on_the_results": {"notes": ["Another cut of this face gives 2.0 J/m², as the mean of its two sides."]}, "run_times": {"this_property": ["The learned potential PET-OMat, first guess at the structure, which DFT may not use (10 atoms): 7 s on 4 vCPUs (Intel Xeon).", "The learned potential PET-OMat, screening and relaxations of candidate slabs, 3 runs (at most 96 atoms): from 35 s (1 face) to 2.5 min (13 faces) on 16 vCPUs (AMD EPYC), summing to 4.1 min.", "Our DFT code, r²SCAN relaxation in a fixed cell, 2 runs (spin-polarised, cell with vacuum, 5 steps): 48 s (10 atoms, 100 k-points) and 4.0 min (20 atoms, 50 k-points) on 4 vCPUs (Intel Xeon).", "Our DFT code, r²SCAN relaxation in a fixed cell, 2 runs (30 atoms, 40 k-points, spin-polarised, cell with vacuum, 5 steps): 1.7 to 2.9 min each on 16 vCPUs.", "Our DFT code, r²SCAN relaxation in a fixed cell (40 atoms, 30 k-points, spin-polarised, cell with vacuum, 5 steps): 7 s on one H100 GPU.", "Our DFT code, r²SCAN single point, 5 runs (spin-polarised): from 52 s (10 atoms, 1,575 k-points) to 6.0 min (20 atoms, 120 k-points, cell with vacuum) on 4 vCPUs (Intel Xeon), summing to 14 min.", "Our DFT code, r²SCAN single point, 4 runs (spin-polarised): from 46 s (10 atoms, 1,350 k-points) to 2.5 min (30 atoms, 75 k-points, cell with vacuum) on 16 vCPUs (Intel Xeon), summing to 6.5 min.", "Together these used 5.4 vCPU-hours and 7 s of an H100.", "These runs were for 5 cuts of its faces together."]}}